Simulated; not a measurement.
{"formula": "La3GaSe6", "space_group": "Cmc2_1", "property": "Bader charges", "method": {"name": "r²SCAN+rVV10, with Bader's analysis of the density", "program": "our DFT code", "known_error": "In our tests on over 100 crystals, our DFT code's and VASP's mean charges of an element differed by 0.01 e in the median, and by about 0.3 e at most, in perchlorates, where our DFT code's match a calculation with all the electrons."}, "notes": ["Sites are numbered by element in the order of the structure's list, and are given only where an element's atoms differ by 0.05 e or more.", "A Bader charge is not an oxidation state: in a salt it's usually smaller, and in an alloy it also counts how the atoms share the space.", "Our own script averages the atoms' charges, and gives any maximum of the density on a bond between two like atoms of a non-metal or metalloid to those atoms.", "The remaining notes are on the crystal's structure and ground state.", "The gap in r²SCAN+rVV10 is typically 20 to 30% too narrow, by our tests."], "values": {"mean_charges_e": {"La": 1.87, "Ga": 1.09, "Se": -1.11}, "charges_of_unlike_sites_e": {"Se1": -1.07, "Se2": -1.11, "Se3": -1.19, "Se4": -1.07}, "mean_basin_volumes_Å3": {"La": 22.2, "Ga": 15.1, "Se": 35.1}}, "structure": {"cell": {"a": 11.634, "b": 14.393, "c": 6.98}, "sites": [["La", "4a", 0, 0.102, 0], ["La", "8b", 0.184, 0.4004, 0.0861], ["Ga", "4a", 0, 0.3017, 0.6293], ["Se", "4a", 0, 0.282, 0.2876], ["Se", "4a", 0, 0.459, 0.7649], ["Se", "8b", 0.1611, 0.0278, 0.2933], ["Se", "8b", 0.1643, 0.2379, 0.794]], "relaxed_in": "r²SCAN+rVV10", "starting_structure": "a calculated one from the Open Quantum Materials Database"}, "ground_state": {"method": "r²SCAN+rVV10", "program": "our DFT code", "energy_above_hull_meV_per_atom": 20, "magnetic_order": "none"}, "run_times": {"this_property": ["Our DFT code, r²SCAN+rVV10 single point with Bader charges (20 atoms, 64 k-points): 31 s on 16 vCPUs (AMD EPYC)."]}}